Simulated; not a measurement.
{"formula": "CeRhGe3", "space_group": "I4mm", "property": "Bader charges", "method": {"name": "r²SCAN, with Bader's analysis of the density", "program": "our DFT code", "known_error": "In our tests on over 100 crystals, our DFT code's and VASP's mean charges of an element differed by 0.01 e in the median, and by about 0.3 e at most, in perchlorates, where our DFT code's match a calculation with all the electrons."}, "notes": ["Sites are numbered by element in the order of the structure's list, and are given only where an element's atoms differ by 0.05 e or more.", "A Bader charge is not an oxidation state: in a salt it's usually smaller, and in an alloy it also counts how the atoms share the space.", "Our own script averages the atoms' charges, and gives any maximum of the density on a bond between two like atoms of a non-metal or metalloid to those atoms.", "Electrons between the atoms, as in an electride, count as an atom's unless the density has a maximum there.", "The remaining notes are on the crystal's structure and ground state.", "r²SCAN leaves the 4f electron of trivalent Ce at the Fermi level, which can make an insulator a metal. A partly filled 4f shell has several states in r²SCAN, and a calculation can end in one that is up to 0.1 eV per atom above the lowest.", "r²SCAN can give a metal moments that are too large, or that the real one lacks, and can choose the wrong order."], "caution": "The crystal's structure or ground state is in some doubt; see the notes after the results.", "structure": {"cell": {"a": 4.404, "c": 10.053}, "sites": [["Ce", "2a", 0, 0, 0], ["Rh", "2a", 0, 0, 0.3389], ["Ge", "2a", 0, 0, 0.5771], ["Ge", "4b", 0, 0.5, 0.2358]], "relaxed_in": "r²SCAN", "starting_structure": "a calculated one from the Materials Project"}, "values": {"mean_charges_e": {"Ce": 1.55, "Rh": -0.93, "Ge": -0.21}, "charges_of_unlike_sites_e": {"Ge1": -0.44, "Ge2": -0.09}, "mean_basin_volumes_Å3": {"Ce": 21.1, "Rh": 20.2, "Ge": 18.7}}, "ground_state": {"method": "r²SCAN", "program": "our DFT code", "energy_above_hull_meV_per_atom": 0, "magnetic_order": "antiferromagnetic", "kind_of_order_is_decided_in_this_method": false}, "notes_on_the_results": {"notes": ["The remaining notes are on the crystal's structure and ground state.", "The magnetic order is undecided, since the lowest states are too close to rank with confidence."]}, "run_times": {"this_property": ["Our DFT code, r²SCAN single point with Bader charges (10 atoms, 512 k-points, spin-polarised): 3.7 min on 16 vCPUs (AMD EPYC)."]}}